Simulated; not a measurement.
{"formula": "In2O3", "space_group": "Ia-3", "property": "point defect", "of": {"defect": "Pm on In's site", "site": ["In", "24d", 0.2839, 0, 0.25]}, "method": {"name": "HSE06 supercell at one k-point, with the atoms relaxed from where r²SCAN left them after a search in PBEsol, and corrected for its size, with r²SCAN's changes of energy in a larger supercell of 160 atoms, with the 4f electrons of Pm held in the core, as many as Pm³⁺ has", "program": "VASP 6.6.1, with our DFT code for the band gap and the permittivities, and pydefect 0.10.1 for the correction", "known_error": "This sort of defect wasn't checked systematically, but donors' levels deeper than 0.1 eV were 0.3 eV from measured ones on average, and anion vacancies' 0.5 eV; any level at which the 4f shell of Pm gains or loses an electron is missing, and so is any charge that needs one; those tests had no larger supercell and no relaxation in the hybrid."}, "notes": ["An electron that might trap itself beside it wasn't sought. An element's sites are numbered in the order in which the structure lists them.", "The remaining notes are on the crystal's structure and ground state.", "The gap of an oxide of Zn, Cd, In or tetravalent Sn in r²SCAN is often half the real one."], "caution": "Some of these results are doubtful; see the notes after them.", "values": {"stable_charges": null, "transition_levels": null}, "structure": {"cell": {"a": 10.158}, "sites": [["In", "8a", 0, 0, 0], ["In", "24d", 0.2839, 0, 0.25], ["O", "48e", 0.0954, 0.1402, 0.6321]], "relaxed_in": "r²SCAN", "starting_structure": "a measured one from the Crystallography Open Database"}, "ground_state": {"method": "r²SCAN", "program": "our DFT code", "energy_above_hull_meV_per_atom": 0, "magnetic_order": "none"}, "notes_on_the_results": {"notes": ["Charges from +2 to −2 were calculated, in a supercell of 80 atoms whose images lie 10.2 Å apart. There, at one mean-value k-point, away from Γ, VASP relaxed 41 defect structures with PBEsol, and then, with r²SCAN, the best at each charge that the defect held. A relaxation stops, often at its first step in the second functional, once it is predicted to gain under 4 meV more in the first or 8 meV in the second, and that gain is counted. One that runs out of steps may have up to 50 meV left. The size correction (after Kumagai and Oba) uses a static permittivity of 10.5. Each of two sites of In had its own search through the charges. The numbers here are for the site In2, on which the defect costs least in r²SCAN, to within 0.1 eV, in mid-gap.", "VASP then relaxed the perfect cell and three of the defect's structures in HSE06, on the same lattice. The perfect cell's atoms hardly moved. The valence-band top is the perfect cell's highest level, moved by r²SCAN's step from its k-point to the true top, and the gap of 2.6 eV is HSE06's by our DFT code.", "With r²SCAN, VASP also relaxed the states that are stable or nearly so in a larger supercell, of 160 atoms whose images lie 14.4 Å apart, and corrected them likewise. That changed their energies by +0.01 eV at +2, −0.02 eV at +1 and 0.00 eV at 0. HSE06 wasn't run in that cell, and its energies at those charges are given the same changes.", "Its levels in HSE06 aren't settled, since the study in r²SCAN, with self-interaction taken out, traps a hole on it, and the hybrid binds it less than that study does, and by under 0.6 eV if at all, starting from a structure from that study.", "Counting from the valence-band top, the study from r²SCAN's energies, in the same gap, has (+2/+1) unsettled at 0.14 eV; (+1/0) at 0.44 eV. That study's energy at a charge of +1 isn't plain r²SCAN's, whose self-interaction tends to spread a carrier. The trapped hole's energy is taken from its orbital, as calculated in the same structure without that carrier. Not all of that study's levels are settled.", "These further numbers aren't settled. By HSE06's own states, at +2, +1 and 0, the metastable (+1/0) lies 0.21 eV above the valence-band top, and (+2/0) lies 0.39 eV above the valence-band top."]}, "run_times": {"this_property": ["Our DFT code, r²SCAN single point (40 atoms, 3×3×3 k-mesh): 7 s on 4 vCPUs (AMD EPYC).", "Our DFT code, HSE06 single point with band energies (40 atoms, 3×3×3 k-mesh, bands at 4 k-points): 1.7 min on 32 vCPUs (AMD EPYC).", "Our DFT code, r²SCAN single point with band energies (40 atoms, 32 k-points, bands at 4 k-points): 18 s on 4 vCPUs (AMD EPYC).", "Our DFT code, r²SCAN DFPT Γ-point phonons, permittivity and Born charges with their ground state (40 atoms, 3×3×3 k-mesh, 3×3×3 k-mesh for the density and further k-points of its own for the field's response): 2.6 min on 16 vCPUs (AMD EPYC).", "pydefect, finite-size charge corrections, 55 runs: 1 to 6 s each on 4 vCPUs, summing to 2.1 min.", "Its runs, timed or not, include those on the perfect crystal, and the semilocal search for the defect's structures."]}}